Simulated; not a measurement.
{"formula": "NaTl3Pa2S6", "space_group": "C2/m", "property": "plasma frequency and Fermi velocity", "method": {"name": "r²SCAN+rVV10", "program": "The DFT code and BoltzTraP2 26.3.1", "known_error": "In our tests on 28 metals, its plasma frequencies missed the measured ones by 13% in the median and were mostly too high, most of all in the magnets Fe and FeSn, at 1.7 and 2.6 times the measured."}, "notes": ["BoltzTraP2 interpolated the bands from 314 irreducible k-points. The sums over the Fermi surface are at 300 K, without spin–orbit coupling. The plasma frequency is Drude's, unscreened. All electrons are taken to have one mean free path λ, which isn't calculated. Correlations that make electrons heavier are left out.", "In reality an actinide's 5f bands are much changed by spin–orbit coupling and by correlation, which are left out, so these figures are only a rough guide wherever those bands reach the Fermi level.", "These are the figures of the magnetic order that is given, and can change much with that order.", "The remaining notes are on the crystal's structure and ground state.", "Few compounds of Pa have been made, so a missing competing phase is likelier than usual.", "A partly filled 5f shell has several states in r²SCAN, and a calculation can end in one that is up to 0.1 eV per atom above the lowest, with another gap and another ranking of the magnetic orders.", "r²SCAN puts the filled 5f levels of protactinium too high and the empty ones too low, which can close a gap.", "r²SCAN+rVV10 can give a metal moments that are too large, or that the real one lacks, and can choose the wrong order."], "caution": "Some of these results are doubtful; see the notes after them.", "structure": {"cell": {"a": 18.976, "b": 3.995, "c": 8.842, "beta": 109.82}, "sites": [["Na", "2a", 0, 0, 0], ["Tl", "2c", 0, 0, 0.5], ["Tl", "4i", 0.3457, 0, 0.1724], ["Pa", "4i", 0.3356, 0, 0.6818], ["S", "4i", 0.1686, 0, 0.111], ["S", "4i", 0.1798, 0, 0.5458], ["S", "4i", 0.4788, 0, 0.7585]], "relaxed_in": "r²SCAN+rVV10", "starting_structure": "a calculated one from the Alexandria database"}, "values": {"plasma_frequency_eV": 0.77, "rms_fermi_velocity_1e5_m_per_s": 1.19, "resistivity_times_mean_free_path_1e-16_ohm_m2": 157, "lowest_plasma_frequency_eV": 0.03, "highest_plasma_frequency_eV": 1.31, "resistivity_times_mean_free_path_along_best_axis_1e-16_ohm_m2": 59.9, "resistivity_times_mean_free_path_along_worst_axis_1e-16_ohm_m2": null}, "ground_state": {"method": "r²SCAN+rVV10", "program": "dft", "energy_above_hull_meV_per_atom": 51, "magnetic_order": "antiferromagnetic", "kind_of_order_is_decided_in_this_method": false}, "notes_on_the_results": {"notes": ["The plasma frequency is 1.31 eV along b, 0.21 along a and 0.03 normal to the ab plane, with a root mean square of 0.77. On their own k-mesh, these sums have 0.42 states per eV and atom at the Fermi level.", "The resistivity times λ is 59.9 × 10⁻¹⁶ Ω m² along b, 435 along a and 16000 normal to the ab plane, with a harmonic mean of 157. A product of over 999 isn't given as a value, since it is only rough, and the k-mesh's noise can make it far too low.", "A plasma frequency under 0.2 eV may be mostly the k-mesh's noise.", "Its free electrons move almost only along one direction. Such a metal often opens a gap by a Peierls distortion, which needs a larger cell or less symmetry than the relaxation allows.", "The remaining notes are on the crystal's structure and ground state.", "The ground state's moments on protactinium are the spins alone, without the orbital moments that spin–orbit coupling brings. The real moments on protactinium, and their order, may be quite different, or they may vanish.", "The magnetic order is undecided, since the lowest states are too close to rank with confidence."]}, "run_times": {"this_property": ["r²SCAN+rVV10 single point with band energies, 5 runs (24 atoms, 240 k-points, spin-polarised): from 67 s (bands at 111 k-points) to 5.0 min (bands at 320 k-points) on 16 vCPUs, summing to 16 min.", "BoltzTraP2, band interpolation and Boltzmann transport, 3 runs (24 atoms, 14 bands): from 2 s (43 irreducible k-points) to 4 s (314 irreducible k-points) on 4 vCPUs (Intel Xeon), summing to 9 s.", "Together these used 4.2 vCPU-hours."]}}